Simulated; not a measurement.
{"fragment": "chd", "formula": "C6H8", "abbreviations": {"chd": "1,3-cyclohexadiene, C6H8"}, "face": "C54-TiSi₂(131)", "about": "Part of a network of reactions for the thermal atomic layer deposition of TiSi2 on itself. The slab was cut from the crystal at rev-vdW-DF2's lattice (a = 4.805, b = 8.267, c = 8.541 Å), and is 7.5 Å thick, with its lowest 50% of atoms held and Si and Ti outermost. In rev-vdW-DF2 its surface energy is 10% above that of the lowest face that was tried, (111), at chemical potentials midway between those of the film's equilibria with its two neighbouring solids. In rev-vdW-DF2's tests of this slab with Cl, CO and an adatom, a finer k-mesh than the energies' moved an energy of adsorption by up to 0.01 eV (0.8%), a wider cell (where the site was the same) by 0.008 eV (0.5%), and more held layers by 0.01 eV (0.7%), where the percentages are of those energies' mean size. By rev-vdW-DF2's static energies this ending would take up more Si even at the film's Si-poor limit, so a lone fragment here binds to a face that would probably be partly covered. The film is taken to be this form of the crystal, though it may grow in another, or be amorphous.", "method": "Plane-wave PAW DFT. rev-vdW-DF2 made the structures and vibrations, from starts that learned potentials proposed, and r²SCAN+rVV10, optB88-vdW and RPBE are single points on those structures. optB88-vdW is close kin to rev-vdW-DF2, so their agreement shows little, and RPBE has no dispersion, so it binds large fragments too weakly. A star marks what is adsorbed. Each fragment is alone in its cell on a clean face, where a film that grows is crowded and rough. Energies are electronic, with no zero-point energy unless they say so. The slab is Ti24Si48, with its lowest 36 atoms held, in a cell of 1.11 nm² by 25 Å, with a dipole correction. Its k-mesh is 2×2 shifted for structures and 3×3 shifted for energies, which are extrapolated from a Gaussian smearing of 0.2 eV. Each energy had a search for lower electronic states. rev-vdW-DF2's also tested for a magnet, and the other methods have spin only where it found one. Free molecules and solids were relaxed in rev-vdW-DF2 too, in cells and meshes of their own, and each method has one cutoff for them and the slab. Atoms count as bonded within 1.22 times the sum of their covalent radii plus 0.1 Å, and hollows of different stacking aren't told apart. Wavenumbers are with the slab held still, so by the reduced mass the stretch of a bond to one of its atoms is too low, by up to about half where that atom is much the lighter.", "search": "The learned potential PET-MAD relaxed 112 starts, which were made by docking it at random sites. It then tried 96 changes to the lowest. Another learned potential relaxed 144 more starts. DFT relaxed 5 of the proposed structures.", "known_errors": ["Against 9 binding energies of H, O and small molecules on Ru, Rh and Ir, derived from measurements, the mean absolute error was 0.33 eV (29% of the mean size) in rev-vdW-DF2, 0.49 (43%) in r²SCAN+rVV10, 0.33 (29%) in optB88-vdW and 0.29 (25%) in RPBE. In rev-vdW-DF2, all of them were too strong. RPBE's error is mostly that of NH₃ and two alkanes, which it binds too weakly or not at all. In rev-vdW-DF2, 7 differences between them of over 0.2 eV (0.61 on average) were 25% off, and 100% had the right sign. So rev-vdW-DF2 missed our pass mark (0.2 eV and 25%, with differences under 50% off and 85% right in sign). Trends between faces are barely tested. No measured case had a halogen, a precursor or a large ligand, or was on Mo or a compound.", "A random 75 early fragments were searched again, about three times as hard and from another seed. In rev-vdW-DF2 that found a state over 0.1 eV lower (3% of a mean formation energy) in 6 of them, by at most 0.8 eV. The larger ones among them had had about 50 to 65 starts on PET-MAD, where later ones have 112."], "first_starts_that_became_something_else_on_PET-MAD": {"[CH]1[CH2][CH2][CH]2[CH][CH]12*": 2, "CHCHCH2CH2CHCH*": 1}, "adsorption_energy_eV": {"reaction": "chd(g) → chd*", "rev-vdW-DF2": -1.82, "r²SCAN+rVV10": -1.94, "optB88-vdW": -1.79, "RPBE": -0.43, "range": "1.51 eV, 101% of their mean size (0.15 eV without RPBE)", "signs": "agree"}, "formation_energy_eV": {"reaction": "6 CH4(g) → chd* + 8 H2(g)", "rev-vdW-DF2": 4.73, "r²SCAN+rVV10": 5.46, "optB88-vdW": 4.71, "RPBE": 6.83, "range": "2.12 eV, 39% of their mean size (0.75 eV without RPBE)", "signs": "agree"}, "desorption": {"about": "Whole, by detailed balance with an ideal gas, assuming that every collision sticks with no barrier, on 15 sites a nm². It may react sooner. The adsorbate's atoms vibrate harmonically on a rigid slab, with imaginary modes and those under 50 cm⁻¹ raised to that, which understates the entropy of what is loosely bound.", "°C": [200, 300, 400], "rev-vdW-DF2_zero_point_change_on_adsorbing_eV": 0.0, "free_energy_of_adsorption_at_10_Pa_eV": {"rev-vdW-DF2": [-0.48, -0.2, 0.08], "r²SCAN+rVV10": [-0.6, -0.32, -0.04], "optB88-vdW": [-0.44, -0.16, 0.11]}, "log10_rate_constant_per_s": {"rev-vdW-DF2": [-1.1, 2.2, 4.4], "r²SCAN+rVV10": [-2.4, 1.1, 3.6], "optB88-vdW": [-0.8, 2.5, 4.7], "range": [1.6, 1.4, 1.1]}, "unbound_at_this_structure_or_too_weakly_bound_for_a_rate_in": ["RPBE"]}, "in_rev-vdW-DF2": {"bonded": "C to 2 Ti; C to 1 Ti (×2); C to 1 Si", "bonds_to_the_slab_Å": {"C1–Ti(s)": [2.46, 2.55], "C3–Ti(s)": [2.27], "C5–Ti(s)": [2.53], "C13–Si(s)": [1.95]}, "own_bonds_Å": {"C1–C3": 1.43, "C3–C5": 1.39, "C5–C7": 1.51, "C7–C10": 1.53, "C1–C13": 1.51, "C10–C13": 1.54}, "bader_charge_e": -1.08, "bader_charges_e": {"C1": -0.32, "C3": -0.17, "C5": -0.15, "C7": 0.04, "C10": 0.05, "C13": -0.58}, "work_function_eV": {"clean": 4.38, "with_it": 4.02}, "d_band_centre_of_the_bonded_atoms_when_clean_eV": 1.09, "largest_move_of_a_slab_atom_Å": 0.15, "wavenumbers_cm-1": "66 83 115 180 227 276 284 439 504 509 565 716 742 751 814 875 896 918 928 990 1031 1058 1075 1113 1151 1187 1245 1287 1296 1321 1382 1408 1427 1488 2819 2903 2917 2927 2930 2967 3018 3075", "poses_and_their_eV_above_it_on_the_structures_mesh": [["C to 2 Ti; C to 1 Ti (×2); C to 1 Si", 0.0], ["C to 1 Ti (×3); C to 1 Si", 0.0], ["C to 1 Ti (×3); C to 1 Si", 0.07], ["C to 1 Si and 1 Ti (×3); C to 1 Ti; H to 1 Ti; C to 1 Si", 0.23]], "structure_Å": "C1 0.00 0.00 1.70; H2 -0.42 -1.02 1.80; C3 -0.81 1.06 2.19; H4 -1.90 0.91 2.22; C5 -0.31 2.34 2.42; H6 -1.01 3.13 2.70; C7 1.15 2.54 2.76; H8 1.21 3.08 3.72; H9 1.66 3.20 2.03; C10 1.89 1.20 2.89; H11 2.98 1.36 2.87; H12 1.64 0.76 3.87; C13 1.50 0.17 1.81; H14 1.99 -0.80 2.04; Ti(s) 0.23 -1.20 -0.54; Ti(s) -0.67 1.66 0.01; Si(s) 2.00 0.68 -0.01"}, "run_times": ["a search for a fragment's poses with the learned potential PET-MAD (86 atoms): 751 s on 16 vCPUs (AMD EPYC).", "relaxations with a learned potential, and not DFT (86 atoms): 24 s on one shared H100.", "rev-vdW-DF2 relaxation of a slab, 6 runs (72 to 86 atoms): 31 to 299 s each on 16 vCPUs (AMD EPYC, Intel Xeon).", "rev-vdW-DF2 single point on a slab, with a search for lower electronic states, 4 runs (72 to 86 atoms): 14 to 344 s each on 16 vCPUs (AMD EPYC).", "r²SCAN+rVV10 single point on a slab, with a search for lower electronic states, 2 runs (72 to 86 atoms): 104 to 186 s each on 16 vCPUs (AMD EPYC, Intel Xeon).", "optB88-vdW single point on a slab, with a search for lower electronic states, 2 runs (72 to 86 atoms): 31 to 58 s each on 16 vCPUs (AMD EPYC).", "RPBE single point on a slab, with a search for lower electronic states, 2 runs (72 to 86 atoms): 38 to 40 s each on 16 vCPUs (AMD EPYC, Intel Xeon).", "rev-vdW-DF2 force constants of an adsorbate by finite differences in the DFT code, 3 runs (86 atoms): 341 to 640 s each on 16 vCPUs (AMD EPYC, Intel Xeon)."]}